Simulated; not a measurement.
{"material": "amorphous Zn₅₈Ge₂₂In₁₄Sn₆ oxide", "nominal_atomic_percent": {"Ge": 9.36, "In": 5.96, "O": 57.45, "Sn": 2.55, "Zn": 24.68}, "how_its_cells_were_made": "The learned potential PET-MAD-S 1.6 cooled 6 melts of about 101 atoms (starting temperature 2900 to 3500 K) at 63 to 77 K/ps, with its pressure corrected to DFT's, to 45% of their starting temperature, and then to 300 K in a few ps. VASP, in r²SCAN+rVV10 without spin, then relaxed each glass's atoms and volume at 0 K. Springs kept the hot anions from pairing. So fast a quench leaves more disorder than a real glass has, and the composition may really crystallise or unmix.", "cells": 6, "density": {"method": "The volume that VASP's r²SCAN+rVV10 gave after the learned potential's quench.", "known_error": "It was 4% from the measured density (root mean square) in 45 oxide glasses and dense films.", "g_per_cm3": 5.55}, "thermal_conductivity": {"method": "Calculated by the harmonic theory of Allen and Feldman, in r²SCAN+rVV10 without spin, by our plane-wave PAW DFT code. That relaxed each cell's atoms again at its volume, to 0.003 eV/Å, and found its force constants by perturbation theory, at 500 eV and Γ. They were interpolated to 4×4×4 wavevectors, with the long-ranged forces of the Born charges. A mode's diffusivity sums its couplings to the others by the heat flux, and we gave that sum's delta function a Gaussian's standard deviation of 0.95 to 0.99 meV, which is four spacings of the lower half of the modes. The modes have Bose–Einstein statistics, and the structure is frozen at every temperature. Anharmonicity, the long free paths of sound waves, any electrons' heat and a film's interfaces are left out.", "known_error": "It usually reads low, and it failed its check on films. For about 55 bulk oxide glasses at room temperature, it gave a median 0.8 of the measured value, and 0.65 to 1.1 for eight in ten. About a quarter of those were measured as diffusivities, which we multiplied by our own heat capacities. For 19 oxide and nitride films the median was 0.8 too, but that range was 0.5 to 1.6, and it predicted the changes between one laboratory's films no better than assuming none. In–Zn and In–Ga–Zn oxides read 0.45 to 0.75, and no oxide of Hf or Zr could be checked. Other temperatures are nearly unchecked, and the cold values can be much lower still, as Si₃N₄'s was at 100 K.", "numerical_tests": "In tests on three to fourteen oxide cells each, other k-points, a higher cutoff or HSE06 moved the value at 300 K by under 2%. Twice the atoms moved Al₂O₃'s by 2%, and SiO₂'s by −1 ± 8%. VASP's force constants, with our own sum, agreed within 3% in two cells.", "at_300_k_w_per_m_k": 0.719, "its_standard_error_over_the_cells": 0.01, "by_cell_at_300_k_w_per_m_k": {"1": 0.743, "2": 0.75, "3": 0.698, "4": 0.678, "5": 0.726, "6": 0.722}, "thermal_diffusivity_at_300_k_mm2_per_s": 0.282, "by_temperature_w_per_m_k": {"100 K": 0.438, "150 K": 0.557, "200 K": 0.634, "250 K": 0.684, "300 K": 0.719, "400 K": 0.762, "500 K": 0.785, "600 K": 0.798}}, "minimum_thermal_conductivity": {"method": "Cahill and Pohl's formula, for comparison, with the speeds of sound from Voigt's averages of VASP's r²SCAN+rVV10 elastic constants. For those a learned potential proposed how the ions follow a strain.", "known_error": "For about 75 oxides and nitrides, the value at 300 K was a median 1.0 times the measured one, and 0.7 to 1.6 for eight in ten. Such cells' Young's moduli average about a fifth under the measured ones, so the speeds are probably a tenth low.", "longitudinal_and_transverse_speeds_km_per_s": [4.99, 2.5], "at_300_k_w_per_m_k": 0.92, "at_high_temperature_w_per_m_k": 1.0}, "thermodynamics": {"method": "Our harmonic sums over the same r²SCAN+rVV10 modes of our DFT code, at constant volume.", "known_error": "They weren't checked against measurements. They leave out anharmonicity, expansion, the glass transition and the configurational entropy.", "heat_capacity_j_per_g_k": {"100 K": 0.214, "150 K": 0.304, "200 K": 0.372, "250 K": 0.422, "300 K": 0.459, "400 K": 0.507, "500 K": 0.534, "600 K": 0.551}, "vibrational_entropy_at_300_k_j_per_k_and_mole_of_atoms": 22.0, "zero_point_energy_mev_per_atom": 64.4}, "vibrations": {"method": "Our sums over the same harmonic r²SCAN+rVV10 modes and Allen–Feldman diffusivities of our DFT code, with the cells pooled. A participation ratio is 1 where all atoms share a mode's energy equally.", "known_error": "They weren't checked against measurements. In four cells of various glasses, VASP's wavenumbers agreed within about 5 cm⁻¹ (root mean square). So small a cell describes the lowest band poorly, and overstates a localised mode's participation ratio.", "columns": ["per cent of the modes", "their mean diffusivity in mm²/s", "per cent of the conductivity at 300 K", "their mean participation ratio at Γ", "per cent of the infrared intensity at Γ, by the Born charges of every cell"], "by_wavenumber_per_cm": {"0 to 50": [2.0, 0.759, 7.1, 0.21, 0.2], "50 to 100": [9.9, 0.438, 19.6, 0.3, 1.1], "100 to 150": [12.7, 0.376, 21.2, 0.35, 2.2], "150 to 200": [9.9, 0.337, 14.4, 0.39, 3.9], "200 to 250": [8.7, 0.278, 10.1, 0.4, 5.1], "250 to 300": [7.7, 0.2, 6.1, 0.37, 5.5], "300 to 350": [6.2, 0.17, 4.0, 0.3, 7.3], "350 to 400": [5.6, 0.178, 3.5, 0.24, 10.9], "400 to 450": [5.3, 0.191, 3.3, 0.22, 12.2], "450 to 500": [5.6, 0.196, 3.3, 0.22, 12.7], "500 to 550": [5.4, 0.19, 2.9, 0.18, 7.3], "550 to 600": [4.5, 0.142, 1.6, 0.14, 5.1], "600 to 650": [3.3, 0.087, 0.7, 0.09, 4.6], "650 to 700": [3.4, 0.104, 0.7, 0.1, 6.4], "700 to 750": [3.3, 0.104, 0.6, 0.09, 5.5], "750 to 800": [3.5, 0.09, 0.5, 0.08, 5.8], "800 to 850": [2.1, 0.065, 0.2, 0.05, 2.9], "850 to 900": [0.8, 0.021, 0.0, 0.03, 1.0], "900 to 950": [0.1, 0.025, 0.0, 0.02, 0.1]}}, "dielectric_response": {"method": "Perturbation theory in r²SCAN+rVV10 by our DFT code, on a shifted 2×2×2 mesh, with the ions' part from the harmonic modes at Γ. One soft mode can dominate that part in a cell, so these are medians over every cell.", "known_error": "These weren't themselves checked against measurements. In 356 oxide cells both constants were a median 2% above those of a method in VASP, whose static constant erred by about 25% against measured oxides. That one was 1.6 to 1.8 times too high for five of nine films with much La or Zr, and only 0.4 to 0.6 of the four highest measured constants, those of Nb₂O₅, SrTa₂O₆, LaLuO₃ and a bismuth borate.", "electronic_dielectric_constant": 3.9, "static_dielectric_constant": 12.6, "mean_born_charges_e": {"Ge": 3.39, "In": 3.22, "O": -1.98, "Sn": 3.89, "Zn": 2.15}}, "run_times": ["r²SCAN+rVV10 relaxation, perturbation theory with a field and Allen–Feldman sums in our DFT code, 6 runs (99 to 101 atoms): 596 to 882 s each on 16 vCPUs (AMD EPYC)."]}